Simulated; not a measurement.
{"film": "RuAl", "face": "RuAl(100)", "precursor": "Ru(dmbd)(CO)3", "co_reactants": ["Al(CH3)2Cl", "H2"], "abbreviations": {"dmbd": "2,3-dimethylbutadiene, C6H10"}, "about": "A calculated cycle of thermal atomic layer deposition (ALD), in growth on one face of the film itself, so it says nothing of nucleation on another material. Its values are calculated, and use a measurement only where they say so. The precursor and the process may never have been tried, and volatility wasn't calculated. * marks an adsorbed species, (g) a gas and (s) a solid. Formulas show which atoms are joined, and no multiple bonds.", "caveat": "In rev-vdW-DF2's tests of this slab with Cl, CO and an adatom, a finer k-mesh than the energies' moved an energy of adsorption by up to 0.02 eV (0.9%), a wider cell (where the site was the same) by 0.02 eV (0.9%), and more held layers by 0.02 eV (1.2%), where the percentages are of those energies' mean size.", "series": ["Thermal ALD on RuAl(100) with Al(CH3)2Cl and then H2, in which the metal's precursor changes", "Thermal ALD on RuAl(100) from Ru(dmbd)(CO)3, in which the co-reactant changes", "Thermal ALD from Ru(dmbd)(CO)3 and Al(CH3)2Cl and then H2, in which the film or its face changes"], "conditions": "Ru(dmbd)(CO)3 at 10 Pa for 2 s, then Al(CH3)2Cl at 100 Pa for 10 s, then H2 at 100 Pa for 10 s, each followed by 5 s in vacuum. Single Al(CH3)2Cl units are in equilibrium with larger molecules, which are taken to land as such units with no barrier.", "method": {"slab": "The slab was cut from the crystal at rev-vdW-DF2's lattice (a = 2.993 Å), and is 8.8 Å thick, with its lowest 57% of atoms held and Al outermost. In rev-vdW-DF2 it had the lowest surface energy of 8 endings of 5 low-index faces that aren't polar, each in its smallest cell, at chemical potentials midway between those of the film's equilibria with its two neighbouring solids.", "dft": "Plane-wave PAW DFT in our DFT code. Each adsorbed fragment and each step was calculated alone on a slab about 11 to 14 Å wide. Learned potentials proposed poses and paths, and rev-vdW-DF2 gave the structures and the adsorbates' harmonic vibrations. r²SCAN+rVV10, optB88-vdW and RPBE are single points on those. optB88-vdW is close kin to rev-vdW-DF2, so their agreement shows little. RPBE has no dispersion, and can leave a molecule unbound on those structures, which acts as a false barrier to its landing, so its kinetics means little for bulky precursors.", "network": "The steps were listed by rule: the loss of each ligand, the scissions of small fragments, chosen transfers of H and of ligands, and the ways to volatile products. A step outside that list may be faster. A metal complex or silane that any of our cycles doses is taken only in the pose in which it lands, even where a step makes it on the face. Some have a form that is lower by 0.2 to about 2 eV, so such a step can be far too slow. A larger ligand breaks down only by the one or two routes that a rough search with the learned potential PET-MAD found easiest, and takes H in one order. That choice matters: for one Ru precursor, adding other cycles' carbon fragments cut the growth 7 to 600 times, and the precursor's own deposition thousands of times. The co-reactant by itself runs on all this cycle's steps, which depend on the precursor's ligands, so its own deposit, and whether growth counts as self-limited, can differ greatly between cycles on one face.", "rates": "Harmonic transition-state theory, on the adsorbates' own modes less a saddle's lowest, with those under 50 cm⁻¹ raised to that, and ideal gases with their full entropy. There's no tunnelling, and equivalent paths count once. Diffusion and a molecule's landing in its adsorbed state are assumed to have no barrier. An atom joins or leaves a solid, with no barrier, as a bare adatom. On a flat face a lone one usually lies well above the solid, so the last ligand may leave more easily at a real step or island. A metal atom can also do so with one of the face's O, as at a kink, and in a further run with one halogen. Either can give etching, which may or may not be real. Where DFT's layers of a compound film's own elements, or of Al or Zn, gather into islands, atoms also pass straight between those and the solids, which can speed etching as well as growth, though a step's values are a lone adatom's. Other atoms first have to leave theirs.", "simulation": "Our own mean-field rate equations, with 15 sites a nm² and nothing fitted to measurements, ran from the clean face for up to 100 cycles. Residues can go on building up for thousands, so even a growth that isn't marked as still changing may later fall, or stop. By-products never return, one with a metal, Si or B but no C or H leaves no faster than its vapour pressure in that functional allows (where it isn't also a reactant, and the calculated solids and 100 Pa of O2 can make it up; RPBE's is often many powers of ten above the others', and can give false etching), and the face keeps its structure. In a cycle, residues stay on top and block the face, and a solid that their chemical potentials favour is only noted. The precursor was also run by itself, on the steps that all its cycles on this face share, and once more with its metal's carbides, nitrides, oxides and phosphides free to grow and one atomic layer of the film within reach. Any carbon of its own can also become graphite, with no barrier, in a third such run, and in no other. In those three its own O, and its N except on a nitride, are crowded as its other fragments are. No other solid has a surface of its own, so the model can miss the growth of an oxide that ends a real window. The cycles ended sooner only where they repeated exactly, or were very slow to integrate. Any others are marked as still changing if their deposit varied by over 5% plus 0.005 atoms a nm² in the last 30, unless they swing. A swing's mean can depend on the time steps. The metal and each calculated compound of the film's two elements can grow, with no barrier to nucleation or to mixing, though a bare metal atom reaches a compound only through its pure solid, and one atomic layer of the earlier film can react in each cycle, or in the whole of a reactant's run by itself. Many windows rest on that depth. Bare foreign adatoms that are under 1e-20 a site name no solid, unless the face also holds islands of them, or bare carbon chains. A gas whose solids weren't calculated is assumed to have another halide's vapour pressure: RuCl3 takes RuI3's. In rev-vdW-DF2 at 300 °C, 37 pairs of one metal's like chlorides, bromides and iodides, of which at least one was under 100 Pa, differed by a mean 0.8 powers of ten (6% of the free energy of vaporisation), and Mo's and Rh's fluorides by up to 4.", "crowding": "A fragment's binding weakens as in DFT's layers of it, or of one with the same two or more atoms other than H, and steeply beyond the densest, which a small cell can make too sharp for a large ligand. Any other, and NH3, is raised by the layer's spreading pressure times its van der Waals footprint, and if it's volatile by at most its binding. Any attraction in DFT's layers is left out, unless single atoms gather into islands. A gas with a calculated vapour pressure counts as volatile above 1e-4 Pa, a sharp switch that can itself start or stop the growth. Only this cycle's own layers lend their curves, so another cycle on this face may crowd the same fragment differently. A molecule that may lie on top of the layer takes almost no room, so one that evaporates slowly can pile up past a layer. A metal complex's saddle is raised as its reactants are, and any other by the mean of its two sides. There are no hydrogen bonds between unlike species, so NH3 and H2O are hindered too much. In 5678 of our rev-vdW-DF2 calculations of a fragment or a saddle in a layer of another, made after this rule was chosen, the mean rise was 0.52 eV, and 0.80 eV by this rule, whose mean error was 0.50 eV (77% of the rises' mean size). 40% of those layers were of O, CO, Cl or F, and 75% on pure metals. A full layer can jam, since a step's products need their whole size in it, which can give a false lack of growth. Growth can be very sensitive to those sizes: making one residue 7% smaller cut one cycle's a hundredfold, and giving fragments that differ only in H their own sizes, in place of one, moved some onsets by over 200 K, in several functionals alike. The model also assumes that H crowds only H, that bare metal atoms crowd only each other, that a co-reactant's own O, N, halogen, Si, B, Al or Zn species crowd only each other (but for O beside a halide or oxide precursor), and that all the rest crowd each other. In DFT's layers those groups do crowd each other. The assumption stands in for a real layer's defects and for reactions on top of it, so the groups' amounts can add up to more than a real face holds. One further run has a single group. Where a layer was calculated in two cells, and its lone fragment binds more strongly in the wider one than in the narrower, that gain is left out, as is any smaller repulsion."}, "checks_against_measurements": ["This model missed our pass mark against published processes (70% of each outcome right, and temperatures within 50 K, better than guessing their median and 75% in order). So did an earlier version, whose cases guided its changes. It ran at its own doses, on flat faces, and is fitted to no case, but wasn't built blind to any. Growth counted, self-limited or not, at any temperature that the paper tried, unless one foreign solid stayed favoured. The figures are rev-vdW-DF2's. Its new cases are too few for a pass. Of 6 processes that grew the metal, it grew it in 3, but all of those are just old cases with one more dose. In 6 that grew an oxide or a nitride, it grew no metal, but nothing else either. For 7 precursors, its temperatures of decomposition were a mean 219 K from the published ones (42% of the absolute temperature; +162 K with its sign), or 120 K (23%; +40 K) if their carbon can become graphite, against 85 K for guessing their median. Many of the published ones are only upper bounds, and one is disputed. On the old cases, which are no test of the changes, it grew the metal in 19 of the 24 that did (RPBE in 4, and rev-vdW-DF2 in 2 if every adsorbate crowds every other), and wrongly in 3 of the 11 that didn't. It was off by 78 K (16%; +58 K) in 18 lowest reported temperatures of growth, against 47 K for guessing, and by 267 K (50%; +255 K) in 8 of decomposition, or 126 K (24%; +37 K) with graphite, against 86 K. Temperatures outside 50 to 650 °C count as those ends, and without graphite 9 of the 15 precursors didn't decompose below 650 °C. Most of the processes that grew the metal burn the ligands of Ru, Rh or Ir, and none confirms the model's growth from a chloride, or of a silicide or an aluminide.", "Against the tabulated enthalpies of 26 whole reactions of 12 precursors (halides, carbonyls and RuO₄), for each molecule of precursor, the mean absolute error was 1.57 eV (47% of the mean size) in rev-vdW-DF2, 1.59 (47%) in r²SCAN+rVV10, 1.94 (57%) in optB88-vdW and 1.76 (52%) in RPBE. Every one was too far uphill in every method, so the methods' spread doesn't show this error. VASP repeated three of them in all but RPBE, and was a further 0.05 to 0.36 eV uphill (2% to 13% of the error). In rev-vdW-DF2, 93 differences between them of over 0.3 eV (5.1 on average) were 15% off, and 95% had the right sign. So rev-vdW-DF2 missed our pass mark (0.5 eV and 15%). For 3 that burn two precursors' ligands, the mean absolute error was 5.53 eV (8.9% of the mean size) in rev-vdW-DF2, 4.46 (7.1%) in r²SCAN+rVV10, 5.67 (9.1%) in optB88-vdW and 4.88 (7.8%) in RPBE. So rev-vdW-DF2 missed our pass mark (the same).", "Against 15 barriers of small molecules on Ru, Rh, Ir and NiAl, derived from measurements (three are those of functionals that match molecular beams, one of them RPBE), the mean absolute error was 0.41 eV (46% of the mean size) in rev-vdW-DF2, 0.50 (55%) in r²SCAN+rVV10, 0.35 (39%) in optB88-vdW and 0.16 (18%) in RPBE. On average rev-vdW-DF2 put the 7 from the gas 0.56 eV (77%) too low, the 5 splittings on the surface 0.29 eV (31%) too low and the 3 recombinations 0.28 eV (22%) too high. In rev-vdW-DF2, 29 differences between them of over 0.2 eV (0.87 on average) were 58% off, and 86% had the right sign. So rev-vdW-DF2 missed our pass mark (0.2 eV and 25%, with differences under 50% off and 85% right in sign). RPBE met it. Trends between faces are barely tested. No measured case had a halogen, a precursor or a large ligand, or was on Mo or a silicide.", "Against 9 binding energies of H, O and small molecules on Ru, Rh and Ir, derived from measurements, the mean absolute error was 0.33 eV (29% of the mean size) in rev-vdW-DF2, 0.49 (43%) in r²SCAN+rVV10, 0.33 (29%) in optB88-vdW and 0.29 (25%) in RPBE. In rev-vdW-DF2, all of them were too strong. RPBE's error is mostly that of NH₃ and two alkanes, which it binds too weakly or not at all. In rev-vdW-DF2, 7 differences between them of over 0.2 eV (0.61 on average) were 25% off, and 100% had the right sign. So rev-vdW-DF2 missed our pass mark (0.2 eV and 25%, with differences under 50% off and 85% right in sign). Trends between faces are barely tested. No measured case had a halogen, a precursor or a large ligand, or was on Mo or a compound."], "this_network": {"fragments": 90, "steps": {"with a saddle": 123, "with no saddle on their lowest proposed path": 3, "with an estimated top": 2, "dropped, since a fragment of theirs falls apart by itself": 1}, "layers": 16}, "how_steps_are_given": "Each functional's list is the reaction energy and the barrier (electronic, in eV), and log10 of the rate constant per second at 200, 300 and 400 °C. All are for the bare face, and count from reactants that lie apart, so crowding changes them. A rate is the constant times each reactant's coverage, and a landing's is for one site at its dose's pressure. The bonds and the prefactor are rev-vdW-DF2's, and the prefactor goes with the electronic barrier at 300 °C. The lists of fastest steps rank only scissions, chosen transfers and desorption, and not additions or most other reverse steps, which may be faster.", "cycle": {"simulation": "rev-vdW-DF2's at 400 °C", "outcome": "self-limited growth, off the film's composition, with solid C favoured", "its last cycle's balance for each Ru atom, to two figures, without traces but with side reactions, which an endless supply of gas can make huge": "Ru(dmbd)(CO)3(g) + 39 [Al(CH3)2Cl]2(g) + 140000 Al(CH3)2Cl(g) + 0.075 H2(g) → 0.087 Ru4Al13(s) + 0.63 RuAl2(s) + 0.019 RuAl6(s) + 67000 Al(CH3)3(g) + 2.7 AlH(CH3)2(g) + 67000 Al(CH3)Cl2(g) + 1.4 AlCl3(g) + 71 AlCl(g) + 0.99 dmbd(g) + 0.46 CH3CCH(g) + 0.07 C2H2(g) + 3 CO(g) + 150 CH3(g)", "route": "One closed route along that cycle's net flows, for one unit of RuAl2. Others run beside it, so its net reaction needn't be the balance. On balance this route takes up no H2.", "net": {"reaction": "Ru(dmbd)(CO)3(g) + 2 [Al(CH3)2Cl]2(g) → RuAl2(s) + 2 Al(CH3)Cl2(g) + dmbd(g) + 3 CO(g) + 6 CH3(g)", "electronic energy, and free energy at 200, 300 and 400 °C with each gas at 1 bar, in eV": {"rev-vdW-DF2": [14.48, 7.35, 6.05, 4.76], "r²SCAN+rVV10": [13.76, 6.63, 5.33, 4.04], "optB88-vdW": [14.52, 7.39, 6.09, 4.8], "RPBE": [12.67, 5.54, 4.23, 2.95]}, "agreement": "The functionals agree on the sign at 300 °C, where they differ by up to 1.86 eV, or 34% of its mean size.", "by_other_methods": {"about": "Enthalpy at 298 K, partly from measurement. The gases and the solid's free atoms are in each method, in Gaussians, with rev-vdW-DF2's vibrations. The atoms condense by their elements' measured enthalpies of sublimation (CRC Handbook, 2000), and a compound forms from its elements in rev-vdW-DF2. It has no spin–orbit coupling, whose lowering of a heavy atom would put deposition further downhill. No rate or simulation uses it. Against the tabulated enthalpies of 12 reductions of gaseous halides and oxides by H₂, the mean absolute error was 0.46 eV (20% of the mean size) in ωB97M-V, 0.55 (23%) in ωB97M(2) and 0.35 (15%) in CCSD(T). So ωB97M-V missed our pass mark (0.5 eV and 15%). On the 26 reactions by which the slabs' methods were checked, the mean absolute error was 0.72 eV (21% of the mean size) in ωB97M-V, 0.85 (25%) in ωB97M(2) and 0.32 (9.4%) in CCSD(T). On the 3 that burn ligands, the mean absolute error was 1.68 eV (2.7% of the mean size) in ωB97M-V, 1.68 (2.7%) in ωB97M(2) and 0.32 (2.1%) in CCSD(T) (on the 1 that gave a value). No scored case had Rh or Ir.", "enthalpy_at_25_°C_eV": {"CCSD(T)": 12.94, "ωB97M-V": 13.0, "ωB97M(2)": 13.85}}}, "doses": [{"dose": "Ru(dmbd)(CO)3", "sum": "Ru(dmbd)(CO)3(g) → Ru(CO)2* + dmbd(g) + CO(g)", "steps": [{"step": "Ru(dmbd)(CO)3(g) → Ru(dmbd)(CO)3*", "rev-vdW-DF2": [-1.4, 0.0, 3.7, 3.7, 3.6], "r²SCAN+rVV10": [-1.39, 0.0, 3.7, 3.7, 3.6], "optB88-vdW": [-1.59, 0.0, 3.7, 3.7, 3.6], "RPBE": [0.14, 0.14, -3.8, -3.5, -3.2]}, {"step": "Ru(dmbd)(CO)3* → Ru(CO)3* + dmbd*", "note": "Its top is the highest of several saddles.", "rev-vdW-DF2": [-2.62, 6.9, 7.9, 8.5], "r²SCAN+rVV10": [-2.54, 0.56, 6.5, 7.5, 8.3], "optB88-vdW": [-2.57, 6.9, 7.8, 8.5], "RPBE": [-2.78, 0.41, 8.1, 8.9, 9.4], "bonds_at_the_saddle": "Ru–C 2.21 Å", "log10_prefactor": 12.5}, {"step": "dmbd* → dmbd(g)", "rev-vdW-DF2": [2.01, 2.01, -3.0, 0.6, 3.2], "r²SCAN+rVV10": [1.93, 1.93, -2.3, 1.3, 3.7], "optB88-vdW": [2.09, 2.09, -3.9, -0.1, 2.6], "RPBE": [0.9, 0.9, 8.8, 10.4, 11.5], "log10_prefactor": 18.3}, {"step": "Ru(CO)3* → Ru(CO)2* + CO*", "rev-vdW-DF2": [0.96, 1.55, -3.7, -0.9, 1.1], "r²SCAN+rVV10": [1.18, 1.76, -6.0, -2.8, -0.6], "optB88-vdW": [0.87, 1.52, -3.4, -0.7, 1.2], "RPBE": [0.83, 1.77, -6.1, -2.9, -0.6], "bonds_at_the_saddle": "Ru–C 3.48 Å", "log10_prefactor": 12.7}, {"step": "CO* → CO(g)", "rev-vdW-DF2": [0.86, 0.86, 6.8, 8.2, 9.2], "r²SCAN+rVV10": [0.86, 0.86, 6.7, 8.2, 9.1], "optB88-vdW": [0.88, 0.88, 6.6, 8.0, 9.0], "RPBE": [0.59, 0.59, 9.6, 10.5, 11.1], "log10_prefactor": 15.7}]}, {"dose": "Al(CH3)2Cl", "sum": "2 [Al(CH3)2Cl]2(g) + 8/13 Ru(CO)2* → 2/13 Ru4Al13(s) + 2 Al(CH3)Cl2(g) + 16/13 CO(g) + 6 CH3(g)", "steps": [{"step": "[Al(CH3)2Cl]2(g) → 2 Al(CH3)2Cl*", "times": "2", "rev-vdW-DF2": [-2.27, 0.0, 4.4, 2.6, 1.0], "r²SCAN+rVV10": [-2.47, 0.0, 4.7, 3.8, 2.2], "optB88-vdW": [-2.25, 0.0, 4.5, 3.0, 1.4], "RPBE": [-0.83, 0.0, 1.1, -0.5, -2.0]}, {"step": "Al(CH3)2Cl* → Al(CH3)2* + Cl*", "times": "2", "rev-vdW-DF2": [0.54, 0.54, 7.4, 8.4, 9.1], "r²SCAN+rVV10": [0.68, 0.68, 6.0, 7.2, 8.1], "optB88-vdW": [0.52, 0.52, 7.7, 8.7, 9.3], "RPBE": [0.38, 0.46, 8.2, 9.1, 9.7], "bonds_at_the_saddle": "Al–Cl 3.73 Å", "log10_prefactor": 13.2}, {"step": "Al(CH3)2Cl* → Al(CH3)Cl* + CH3*", "times": "2", "rev-vdW-DF2": [0.43, 0.88, 3.9, 5.6, 6.7], "r²SCAN+rVV10": [0.64, 1.2, 0.5, 2.7, 4.3], "optB88-vdW": [0.36, 0.81, 4.7, 6.2, 7.2], "RPBE": [0.23, 0.79, 4.9, 6.4, 7.4], "bonds_at_the_saddle": "Al–C 3.41 Å", "log10_prefactor": 13.3}, {"step": "Ru(CO)2* → Ru(CO)* + CO*", "times": "8/13", "rev-vdW-DF2": [1.45, 2.0, -8.7, -5.1, -2.5], "r²SCAN+rVV10": [1.65, 2.22, -11.1, -7.0, -4.2], "optB88-vdW": [1.36, 1.98, -8.6, -5.0, -2.4], "RPBE": [1.35, 2.21, -11.0, -7.0, -4.1], "bonds_at_the_saddle": "Ru–C 3.40 Å", "log10_prefactor": 12.5}, {"step": "Al(CH3)2* → Al(CH3)* + CH3*", "times": "2", "rev-vdW-DF2": [0.34, 0.6, 6.4, 7.4, 8.2], "r²SCAN+rVV10": [0.66, 0.93, 2.8, 4.5, 5.7], "optB88-vdW": [0.33, 0.55, 6.9, 7.9, 8.6], "RPBE": [0.27, 0.68, 5.5, 6.7, 7.6], "bonds_at_the_saddle": "Al–C 3.56 Å", "log10_prefactor": 12.7}, {"step": "Al(CH3)Cl* + Cl* → Al(CH3)Cl2*", "times": "2", "rev-vdW-DF2": [-0.48, 0.04, 11.6, 11.7, 11.8], "r²SCAN+rVV10": [-0.62, 0.04, 11.6, 11.7, 11.8], "optB88-vdW": [-0.45, 0.04, 11.6, 11.7, 11.8], "RPBE": [-0.32, 0.13, 10.7, 11.0, 11.1], "bonds_at_the_saddle": "Al–Cl 3.89 Å", "log10_prefactor": 12.1}, {"step": "Al(CH3)Cl2* → Al(CH3)Cl2(g)", "times": "2", "rev-vdW-DF2": [2.19, 2.19, -4.9, -1.0, 1.8], "r²SCAN+rVV10": [2.31, 2.31, -6.1, -2.0, 0.9], "optB88-vdW": [2.25, 2.25, -5.4, -1.4, 1.4], "RPBE": [1.35, 1.35, 4.1, 6.5, 8.1], "log10_prefactor": 18.3}, {"step": "Ru(CO)* → Ru* + CO*", "times": "8/13", "rev-vdW-DF2": [1.42, 1.91, -8.1, -4.6, -2.2], "r²SCAN+rVV10": [1.49, 1.99, -9.0, -5.4, -2.8], "optB88-vdW": [1.35, 1.91, -8.1, -4.6, -2.2], "RPBE": [1.37, 2.17, -10.9, -7.0, -4.2], "bonds_at_the_saddle": "Ru–C 3.42 Å", "log10_prefactor": 12.2}, {"step": "Al(CH3)* → Al* + CH3*", "times": "2", "rev-vdW-DF2": [-0.21, 0.18, 10.7, 11.0, 11.3], "r²SCAN+rVV10": [-0.04, 0.4, 8.4, 9.1, 9.6], "optB88-vdW": [-0.28, 0.11, 11.5, 11.7, 11.8], "RPBE": [-0.32, 0.21, 10.4, 10.8, 11.1], "bonds_at_the_saddle": "Al–C 2.97 Å", "log10_prefactor": 12.7}, {"step": "CO* → CO(g)", "times": "16/13", "values": "as above"}, {"step": "CH3* → CH3(g)", "times": "6", "rev-vdW-DF2": [2.35, 2.35, -8.4, -4.3, -1.4], "r²SCAN+rVV10": [2.12, 2.12, -5.9, -2.2, 0.3], "optB88-vdW": [2.38, 2.38, -8.7, -4.5, -1.6], "RPBE": [2.03, 2.03, -5.0, -1.5, 1.0], "log10_prefactor": 16.4}, {"step": "Ru* → Ru(s)", "times": "8/13", "reaction_energy_eV": {"rev-vdW-DF2": -1.54, "r²SCAN+rVV10": -1.83, "optB88-vdW": -1.37, "RPBE": -1.11}}, {"step": "4/13 Ru(s) + Al* → 1/13 Ru4Al13(s)", "times": "2", "reaction_energy_eV": {"rev-vdW-DF2": -1.43, "r²SCAN+rVV10": -1.78, "optB88-vdW": -1.38, "RPBE": -1.39}}]}, {"dose": "H2", "sum": "2/13 Ru4Al13(s) + 5/13 Ru(CO)2* → RuAl2(s) + 10/13 CO(g)", "steps": [{"step": "Ru(CO)2* → Ru(CO)* + CO*", "times": "5/13", "values": "as above"}, {"step": "Ru(CO)* → Ru* + CO*", "times": "5/13", "values": "as above"}, {"step": "CO* → CO(g)", "times": "10/13", "values": "as above"}, {"step": "Ru* → Ru(s)", "times": "5/13", "values": "as above"}, {"step": "1/5 Ru4Al13(s) → 4/5 RuAl2(s) + Al*", "times": "5/4", "reaction_energy_eV": {"rev-vdW-DF2": 0.85, "r²SCAN+rVV10": 1.13, "optB88-vdW": 0.81, "RPBE": 0.8}}, {"step": "4/13 Ru(s) + Al* → 1/13 Ru4Al13(s)", "times": "5/4", "values": "as above"}]}]}, "competing_reactions": {"fastest_steps_of_each_reactant_and_ligand": {"Ru(dmbd)(CO)3*": [{"step": "Ru(dmbd)(CO)3* → Ru(CO)3* + dmbd*", "values": "as above"}, {"step": "Ru(dmbd)(CO)3* → Ru(dmbd)(CO)3(g)", "rev-vdW-DF2": [1.4, 1.4, 4.1, 6.7, 8.5], "r²SCAN+rVV10": [1.39, 1.39, 4.2, 6.8, 8.5], "optB88-vdW": [1.59, 1.59, 2.1, 5.0, 7.0], "RPBE": [-0.14, 0.0, 13.0, 13.1, 13.1], "log10_prefactor": 19.0}, {"step": "Ru(dmbd)(CO)3* → Ru(CH3C(CH2)C(CH2)CH2)(CO)3* + H*", "note": "Its top is the highest of several saddles.", "rev-vdW-DF2": [-0.94, 0.89, 3.9, 5.4, 6.4], "r²SCAN+rVV10": [-0.75, 0.91, 3.7, 5.2, 6.2], "optB88-vdW": [-0.93, 0.95, 3.4, 4.9, 6.0], "RPBE": [-0.72, 1.11, 1.7, 3.5, 4.8], "bonds_at_the_saddle": "C–H 1.54 Å", "log10_prefactor": 13.2}], "Al(CH3)2Cl*": [{"step": "Al(CH3)2Cl* → Al(CH3)2* + Cl*", "values": "as above"}, {"step": "Al(CH3)2Cl* → Al(CH3)Cl* + CH3*", "values": "as above"}, {"step": "Al(CH3)2Cl* → Al(CH3)2Cl(g)", "rev-vdW-DF2": [1.77, 1.77, 0.4, 3.6, 5.7], "r²SCAN+rVV10": [1.95, 1.95, -1.5, 2.0, 4.4], "optB88-vdW": [1.79, 1.79, 0.3, 3.4, 5.6], "RPBE": [0.88, 0.88, 9.9, 11.4, 12.4], "log10_prefactor": 19.2}], "H2*": [{"step": "H2* → H2(g)", "rev-vdW-DF2": [0.05, 0.05, 11.7, 11.7, 11.6], "r²SCAN+rVV10": [0.04, 0.04, 11.8, 11.7, 11.6], "optB88-vdW": [0.06, 0.06, 11.6, 11.6, 11.5], "RPBE": [-0.01, 0.0, 12.3, 12.1, 12.0], "log10_prefactor": 12.1}, {"step": "H2* → 2 H*", "rev-vdW-DF2": [-0.34, 0.86, 1.5, 2.9, 3.9], "r²SCAN+rVV10": [-0.15, 0.84, 1.6, 3.0, 4.0], "optB88-vdW": [-0.44, 0.91, 0.9, 2.4, 3.4], "RPBE": [-0.33, 0.98, 0.2, 1.8, 3.0], "bonds_at_the_saddle": "H–H 1.11 Å", "log10_prefactor": 10.4}], "dmbd*": [{"step": "dmbd* → CH3C(CH2)C(CH2)CH2* + H*", "rev-vdW-DF2": [0.31, 1.35, -0.1, 2.1, 3.7], "r²SCAN+rVV10": [1.42, -0.8, 1.5, 3.2], "optB88-vdW": [0.23, 1.42, -0.8, 1.5, 3.2], "RPBE": [0.35, 1.53, -2.0, 0.5, 2.3], "bonds_at_the_saddle": "C–H 1.63 Å", "log10_prefactor": 14.0}, {"step": "dmbd* → dmbd(g)", "values": "as above"}], "CO*": [{"step": "CO* → CO(g)", "values": "as above"}, {"step": "CO* → C* + O*", "rev-vdW-DF2": [-0.47, 0.68, 4.5, 5.7, 6.5], "r²SCAN+rVV10": [-0.29, 0.87, 2.5, 4.0, 5.1], "optB88-vdW": [-0.59, 0.61, 5.3, 6.3, 7.0], "RPBE": [-0.27, 1.0, 1.1, 2.9, 4.1], "bonds_at_the_saddle": "C–O 2.13 Å", "log10_prefactor": 11.7}], "CH3*": [{"step": "CH3* → CH2* + H*", "rev-vdW-DF2": [0.78, 1.94, -7.1, -3.8, -1.4], "r²SCAN+rVV10": [1.02, 2.0, -7.7, -4.3, -1.8], "optB88-vdW": [0.7, 2.04, -8.2, -4.7, -2.2], "RPBE": [0.83, 2.09, -8.7, -5.1, -2.5], "bonds_at_the_saddle": "C–H 1.45 Å", "log10_prefactor": 13.3}, {"step": "CH3* → CH3(g)", "values": "as above"}]}, "the_precursor_alone": {"about": "One dose and purge of the precursor on the clean face at 400 °C, in rev-vdW-DF2's simulation.", "gases_given_off_less_taken_up_per_nm2": {"CO(g)": 3.0, "dmbd(g)": 2.4, "H2(g)": 0.6, "CH2CCH2(g)": 0.079, "C2H2(g)": 0.02, "CH3(g)": 0.012}, "left_on_each_nm2": {"CH2C(CH2)C(CH2)CH2*": 0.45, "Ru(CO)*": 0.059, "CHCC*": 0.057}, "one_of_its_routes": "Ru(dmbd)(CO)3(g) → Ru(CO)2* + dmbd(g) + CO(g)", "steps": [{"step": "Ru(dmbd)(CO)3(g) → Ru(dmbd)(CO)3*", "values": "as above"}, {"step": "Ru(dmbd)(CO)3* → Ru(CO)3* + dmbd*", "values": "as above"}, {"step": "dmbd* → dmbd(g)", "values": "as above"}, {"step": "Ru(CO)3* → Ru(CO)2* + CO*", "values": "as above"}, {"step": "CO* → CO(g)", "values": "as above"}]}, "by_thermodynamics": {"about": "Each reactant's most favourable overall reaction by itself or with the film, whatever its rate, among the calculated solids and this network's gases, by rev-vdW-DF2's free energy at 300 °C.", "Ru(dmbd)(CO)3": {"reaction": "2 RuAl(s) + Ru(dmbd)(CO)3(g) → Al2O3(s) + 3 Ru(s) + 13/2 C(s) + 5/2 CH4(g)", "electronic energy, and free energy at 200, 300 and 400 °C with each gas at 1 bar, in eV": {"rev-vdW-DF2": [-11.06, -11.17, -11.17, -11.16], "r²SCAN+rVV10": [-11.71, -11.82, -11.82, -11.81], "optB88-vdW": [-11.53, -11.64, -11.64, -11.63], "RPBE": [-8.08, -8.19, -8.19, -8.18]}, "agreement": "The functionals agree on the sign at 300 °C, where they differ by up to 3.63 eV, or 34% of its mean size."}, "Al(CH3)2Cl": {"reaction": "4/3 RuAl(s) + Al(CH3)2Cl(g) → 2/3 Ru2Al3(s) + 1/3 AlCl3(s) + 1/2 C(s) + 3/2 CH4(g)", "electronic energy, and free energy at 200, 300 and 400 °C with each gas at 1 bar, in eV": {"rev-vdW-DF2": [-1.63, -1.45, -1.41, -1.38], "r²SCAN+rVV10": [-1.81, -1.62, -1.59, -1.55], "optB88-vdW": [-1.58, -1.39, -1.36, -1.32], "RPBE": [-1.16, -0.98, -0.95, -0.91]}, "agreement": "The functionals agree on the sign at 300 °C, where they differ by up to 0.64 eV, or 48% of its mean size."}, "H2": "none"}, "decomposition_in_the_gas": {"method": "Single points in Gaussian bases in our DFT code, on PBE0-D3(BJ) structures, for the single steps that a search with the learned potential OrbMol-v2 found likeliest. Saddles have transition-state theory's rates, and bonds that break without one a ceiling, from rejoining at every collision. The rates are for 10 Pa of the vapour in 100 Pa of N2, and are forward ones alone, so less is lost where the products rejoin. Surfaces, chains and routes of several steps aren't counted, and can be far faster. Against 5 measured rates of silanes' and aluminium alkyls' eliminations at high pressure, the rates were off by a mean factor of 18.1 in ωB97M-V, 19.8 in PBE0-D3(BJ) and 86.0 in r²SCAN-D4. As free-energy barriers, in ωB97M-V, 8 differences between them of over 0.2 eV (0.68 on average) were 29% off, and 100% had the right sign. So ωB97M-V missed our pass mark (tenfold, with differences under 50% off and 85% right in sign). No transition metal's rate was checked, nor the slowing at low pressure. These rates aren't in the simulation.", "Ru(dmbd)(CO)3": {"fastest_at_400_°C": "Ru(dmbd)(CO)3 → Ru(dmbd)(CO)2 + CO", "log10 of a ceiling on the calculated channels' forward rate per second at 200, 300 and 400 °C": {"ωB97M-V": [0.7, 3.8, 5.8], "PBE0-D3(BJ)": [-1.4, 2.1, 4.5], "r²SCAN-D4": [-1.9, 1.7, 4.2], "ωB97M(2)": [-1.0, 2.4, 4.8], "CCSD(T)": [0.2, 3.4, 5.5]}}, "Al(CH3)2Cl": {"fastest_at_400_°C": "Al(CH3)2Cl → Al(CH3)Cl + CH3", "doubts": ["Some of these results are doubtful; see the notes after them."], "log10 of a ceiling on the calculated channels' forward rate per second at 200, 300 and 400 °C": {"ωB97M-V": [-21.8, -14.8, -9.9], "PBE0-D3(BJ)": [-19.4, -12.7, -8.2], "r²SCAN-D4": [-18.0, -11.5, -7.2], "ωB97M(2)": [-21.3, -14.4, -9.6], "CCSD(T)": [-20.6, -13.8, -9.1]}, "notes_on_the_results": {"doubts": ["The splitting of Al2(CH3)4Cl2 isn't counted as decomposition. In ωB97M-V, 0.942% of the formula units in 10 Pa are single Al(CH3)2Cl at 100 °C, and 100% at 400 °C. The total lacks their reactions with each other, and the oligomers' own channels."]}}, "H2": {"fastest_at_400_°C": "H2 → 2 H", "log10 of a ceiling on the calculated channels' forward rate per second at 200, 300 and 400 °C": {"ωB97M-V": [-39.8, -31.6, -25.8], "PBE0-D3(BJ)": [-38.0, -30.1, -24.5], "r²SCAN-D4": [-39.4, -31.3, -25.6], "ωB97M(2)": [-39.8, -31.6, -25.8], "CCSD(T)": [-40.2, -31.9, -26.1]}}}}, "simulated_growth": {"about": "Simulated every 25 °C. Growth is the metal's atoms a nm² in the last cycle, and counts from 0.15. It's unlimited, as in chemical vapour deposition, if it's over 30 or if a dose of the precursor by itself still deposits over a quarter as much after 200 to 1,900 s of it, on the shared steps, which lack any traps or routes that this cycle's add. That deposit may then still be changing, by tenfold or more. What one reactant deposits otherwise is named at about that share, and etching is a net loss of the metal. Such rates assume an endless supply of gas. Self-limited growth needn't be saturated, since the cycle may clear the residues that stop a reactant by itself. A window is where growth is self-limited, the metal's share of the deposit is within 9 at.% of the film's, the precursor doesn't go on depositing with its residues, and no foreign solid is named. One is named only if it's favoured at the end of every dose (in unlimited growth, of the precursor's), among the elements and the incomplete set of compounds, nearly all binary, that were calculated. The face also has to hold over one atom a nm² of each of its foreign elements, even if only in whole ligands, so a solid may be favoured within a window too. Of several, the one that gains most for each of its atoms is named, though another may be more stable. Wherever growth passed those tests as self-limited, up to five cycles were also run with the precursor's dose 100 times as long, and likewise with that of any co-reactant with Al or Zn. The precursor's part of a deposit is its metal, and that co-reactant's is all the rest. Unless that part was then under 4.5 atoms a nm², or under 7.5 times the usual growth, whole runs followed with the dose 10 and 100 times as long, and one that swings gives its mean. A rise from one length to the next is steep if each usual dose's length adds over 0.15 atoms a nm², and over a quarter of the usual growth. Growth doesn't count as self-limited where that part passes 45 atoms a nm² (80 for the precursor on a metal, with a co-reactant of Si or B, or with one of Al or Zn where the precursor alone deposits under 0.15) with or after a steep rise, even if it then levels off. Where the hundredfold dose gave under 45, but over 13.5 and over 22.5 times the usual growth, a dose 1,000 times as long was run too, which counts only if its own rise is steep. All those runs start from the clean face, which a longer dose can poison sooner, so a rise can be missed. The amounts are given up to 400 °C, and not for the further runs. All four functionals put every checked deposition from a halide, a carbonyl or RuO4 too far uphill, by about half of its enthalpy's mean size, so a lack of growth, or etching, may be false even where they agree.", "doubt": "Any metal from the precursor by itself grows at this compound face's rates, though it would soon cover the face, so such growth may be false. The precursor's carbon has no sink in the model's main runs, so any that stays shuts the face, and limits the growth by assumption. A lack of deposition by the precursor alone, or a window's upper end, is therefore no sign that it's stable. In the other limit, if its carbon can also become graphite with no barrier, which may be too easy, the precursor alone first goes on depositing at 425 °C in rev-vdW-DF2. Only bare C atoms and chains become graphite, so any other fragments can jam the face, and delay that by over 100 K.", "rev-vdW-DF2": {"outcomes": {"50 to 225 °C": "no growth of RuAl, with solid C favoured", "250 to 300 °C": "no growth of RuAl, with solid Al2O3 favoured", "325 to 375 °C": "no growth of RuAl, with solid C favoured", "400 to 425 °C": "self-limited growth, off the film's composition, with solid C favoured", "450 to 650 °C": "unlimited growth, off the film's composition, with solid C favoured"}, "°C": [100, 150, 200, 250, 300, 350, 400], "Ru in a cycle": [0, 0, 0, 0, 0, 0.018, 0.28], "Al in a cycle": [0, 0, 0.0068, 0, 0, 0.042, 0.72], "Ru from the precursor alone, with no sink for its carbon": [0, 0, 0, 0, 0, 0, 0.056], "Ru from the precursor alone, if its residues can form solids, and its carbon graphite, with no barrier": [0, 0, 0, 0, 0, 0, 0.056], "atoms a nm² in a cycle with longer doses of Al(CH3)2Cl": {"400 °C": {"times as long": [10, 100], "Ru": [0.28, 0.89], "Al": [0.72, 2.2, 6.5]}}, "C left in broken ligands by its first dose": [0.0071], "at_375_°C_where_the_cycles_give_no_growth": {"left_on_each_nm2": {"Ru(CO)2*": 2.7, "Al*": 0.98}, "most_limiting_step": "Ru(CO)2* → Ru(CO)* + CO*, in the dose and purge of Al(CH3)2Cl. Its barrier on the bare face is 2.00 eV. Made ten times faster both ways, it raises the growth a few cycles later from 0.082 to 0.23, the most of 27 tried that pile up no residue. Over the last 20 of 200 more cycles the mean growth is 0.25 with that haste, and 0.082 without."}}, "r²SCAN+rVV10": {"outcomes": {"50 to 250 °C": "no growth of RuAl, with solid C favoured", "300 to 450 °C": "the cycles deposit an excess of the co-reactant's metal, with solid Al2O3 favoured; the co-reactant by itself, from the clean face, goes on depositing its own metal", "475 to 500 °C": "the cycles deposit an excess of the co-reactant's metal, off the film's composition, with solid Al2O3 favoured; the co-reactant by itself, from the clean face, goes on depositing its own metal", "525 to 650 °C": "unlimited growth, off the film's composition, with solid C favoured; the co-reactant by itself, from the clean face, goes on depositing its own metal"}, "°C": [100, 150, 200, 250, 300, 350, 400], "Ru in a cycle": [0, 0, 0, 0, 0, 0, 0.0089], "Al in a cycle": [0, 0, 0.026], "Ru from the precursor alone, with no sink for its carbon": [0, 0, 0, 0, 0, 0, 0], "Ru from the precursor alone, if its residues can form solids, and its carbon graphite, with no barrier": [0, 0, 0, 0, 0, 0, 0], "atoms from Al(CH3)2Cl alone, in one dose after a long exposure of the clean face": [0, 0, 0.0052, 0.052, 97], "still_changing_in_the_last_cycle": "200 to 225 °C", "C left in broken ligands by its first dose": [0.0068, 0.019], "at_275_°C_where_the_cycles_give_no_growth": {"left_on_each_nm2": {"Al*": 5.6, "Ru(CO)2*": 2.3, "Ru(CO)3*": 1.1}, "most_limiting_step": "Ru(dmbd)(CO)* → Ru(dmbd)* + CO*, in the dose and purge of Al(CH3)2Cl. Its barrier on the bare face is 2.10 eV. Made ten times faster both ways, it raises the growth a few cycles later from 2.9e-08 to 2.9e-07, the most of 82 tried that pile up no residue. Over the last 20 of 200 more cycles the mean growth is 2.7e-07 with that haste, and 3.8e-08 without."}}, "optB88-vdW": {"outcomes": {"50 to 225 °C": "no growth of RuAl, with solid C favoured", "250 to 325 °C": "no growth of RuAl, with solid Al2O3 favoured", "350 to 375 °C": "no growth of RuAl, with solid C favoured", "400 to 425 °C": "self-limited growth, off the film's composition, with solid C favoured", "450 to 650 °C": "unlimited growth, off the film's composition, with solid C favoured"}, "°C": [100, 150, 200, 250, 300, 350, 400], "Ru in a cycle": [0, 0, 0, 0, 0, 0.022, 0.34], "Al in a cycle": [0, 0, 0.022, 0, 0, 0.047, 0.68], "Ru from the precursor alone, with no sink for its carbon": [0, 0, 0, 0, 0, 0, 0.067], "Ru from the precursor alone, if its residues can form solids, and its carbon graphite, with no barrier": [0, 0, 0, 0, 0, 0, 0.067], "atoms a nm² in a cycle with longer doses of Al(CH3)2Cl": {"400 °C": {"times as long": [10, 100], "Ru": [0.34, 0.94, 2.3], "Al": [0.68, 1.9, 4.7]}}, "still_changing_in_the_last_cycle": "225 °C", "C left in broken ligands by its first dose": [0, 0, 0.015], "at_375_°C_where_the_cycles_give_no_growth": {"left_on_each_nm2": {"Ru(CO)2*": 2.5, "Cl*": 1.9}, "most_limiting_step": "Ru(CO)2* → Ru(CO)* + CO*, in the dose and purge of Al(CH3)2Cl. Its barrier on the bare face is 1.98 eV. Made ten times faster both ways, it raises the growth a few cycles later from 0.099 to 0.25, the most of 17 tried that pile up no residue. Over the last 20 of 200 more cycles the mean growth is 0.27 with that haste, and 0.1 without."}}, "RPBE": {"°C": [100, 150, 200, 250, 300, 350, 400], "Ru in a cycle": [0, 0, 0, 0, 0, 0, 0], "Al in a cycle": [0, 0.0068, 0.015, 2.5, 22, 96], "Ru from the precursor alone, with no sink for its carbon": [0, 0, 0, 0, 0, 0, 0], "Ru from the precursor alone, if its residues can form solids, and its carbon graphite, with no barrier": [0, 0, 0, 0, 0, 0, 0], "atoms from Al(CH3)2Cl alone, in one dose after a long exposure of the clean face": [0, 0, 0.015, 0.14, 2.3, 22, 96], "still_changing_in_the_last_cycle": "175 and 225 to 250 °C", "C left in broken ligands by its first dose": [0, 0, 0, 0, 0, 0, 0], "at_275_°C_where_the_cycles_give_no_growth": {"left_on_each_nm2": {"Al*": 5.8, "CH3*": 0.95}}}, "rev-vdW-DF2, if every adsorbate crowds every other": {"50 to 250 °C": "no growth of RuAl, with solid C favoured", "275 °C": "no growth of RuAl, with solid Al2O3 favoured", "300 to 325 °C": "no growth of RuAl, with solid C favoured", "350 to 375 °C": "the cycles deposit an excess of the co-reactant's metal, with solid C favoured", "400 °C": "growth, off the film's composition, with solid C favoured; the deposit rises steeply with a longer dose of Al(CH3)2Cl, to several layers", "425 to 650 °C": "unlimited growth, off the film's composition, with solid C favoured"}, "rev-vdW-DF2, if a metal atom can join or leave the film with one halogen, as at a kink": {"50 to 225 °C": "no growth of RuAl, with solid C favoured", "250 to 300 °C": "no growth of RuAl, with solid Al2O3 favoured", "325 to 375 °C": "no growth of RuAl, with solid C favoured", "400 to 425 °C": "self-limited growth, off the film's composition, with solid C favoured", "450 to 650 °C": "unlimited growth, off the film's composition, with solid C favoured"}}, "one_simulated_cycle": {"about": "Cycle 44 of rev-vdW-DF2's simulation at 400 °C, on each nm². Only the largest amounts are given.", "doses": [{"dose": "Ru(dmbd)(CO)3", "gases_given_off_less_taken_up": {"CO(g)": 0.4, "Ru(dmbd)(CO)3(g)": -0.28, "dmbd(g)": 0.28, "AlCl(g)": 0.042, "H2(g)": 0.0058}, "left_after_its_purge": {"Ru(CO)2*": 2.8, "Ru(CO)*": 1.2, "Al*": 1.1, "Cl*": 0.9}, "change_in_solids": {"RuAl2(s)": 0.11}}, {"dose": "Al(CH3)2Cl", "gases_given_off_less_taken_up": {"Al(CH3)2Cl(g)": -38000, "Al(CH3)Cl2(g)": 19000, "Al(CH3)3(g)": 19000, "CH3(g)": 43, "AlCl(g)": 20, "[Al(CH3)2Cl]2(g)": -11, "AlH(CH3)2(g)": 0.78}, "left_after_its_purge": {"Ru(CO)2*": 2.6, "Al*": 1.4, "Cl*": 1.4, "Ru(CO)*": 1.2}, "change_in_solids": {"RuAl2(s)": -0.39, "Ru4Al13(s)": 0.12, "RuAl6(s)": 0.021}}, {"dose": "H2", "gases_given_off_less_taken_up": {"AlCl(g)": 0.41, "CO(g)": 0.23, "H2(g)": -0.028, "C2H2(g)": 0.015}, "left_after_its_purge": {"Ru(CO)2*": 2.5, "Ru(CO)*": 1.2, "Al*": 1.2, "Cl*": 0.94}, "change_in_solids": {"RuAl2(s)": 0.46, "Ru4Al13(s)": -0.083}}]}, "simulated_window_up_to_400_°C": {"rev-vdW-DF2": "none", "r²SCAN+rVV10": "none", "optB88-vdW": "none", "RPBE": "none", "agreement": "No functional has one.", "rev-vdW-DF2, if every adsorbate crowds every other": "none", "rev-vdW-DF2, if a metal atom can join or leave the film with one halogen, as at a kink": "none", "self-limited growth, without the window's other conditions": {"rev-vdW-DF2": "400 °C", "r²SCAN+rVV10": "none", "optB88-vdW": "400 °C", "RPBE": "none"}}}